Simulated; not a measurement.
{"reaction": "YMe3 + H2O → YMe2(OH) + CH4", "what": "Exchange of Me in trimethylyttrium with H2O, in the gas", "ligands": {"Me": "methyl", "OH": "hydroxo"}, "about": "Each species is calculated as one uncharged molecule in vacuum, in its lowest form found, whatever its form in a real solid, liquid or vapour. Molecules are chosen to fill series, and some have never been made.", "series": ["Exchange of Me in MMe3 with H2O, in the gas", "Exchange of X in YX3 with H2O, in the gas"], "method": {"program": "The DFT code, in Gaussian basis sets, with all electrons and scalar relativity (X2C).", "structures": "Shapes, conformers and spins were searched with the learned potential OrbMol-v2. The lowest few of each spin were then relaxed in PBE0-D3(BJ), which also gave the harmonic vibrations. That used x2c-TZVPPall on C and H, and the energies' basis on other atoms.", "energies": "Single points on those structures, each with a search for lower electronic states, in x2c-TZVPPall (quadruple zeta from K on) with added diffuse functions, and with no counterpoise correction. Open shells are unrestricted, and so is a singlet where that lowers it. Each species has the spin that is lowest in ωB97M-V, which is the main method. ωB97M(2) is a double hybrid.", "CCSD(T)": "On restricted Hartree–Fock orbitals, in x2c-TZVPPall, plus MP2's change on going to x2c-QZVPPall with added diffuse functions. Hf to Hg instead have cc-pwCVTZ-PP and cc-pwCVQZ-PP, with core potentials. The valence is correlated, with any shells just under it, and the rest is frozen. It isn't extrapolated to a complete basis.", "thermal_terms": "An ideal gas at 1 bar, of rigid rotors with PBE0-D3(BJ)'s unscaled harmonic vibrations. The entropy of modes under about 100 cm⁻¹ is damped by Grimme's formula. Only one conformer counts, so entropies and free energies of floppy molecules are rough. All the methods share these terms, and the spin–orbit shift.", "charges_and_bond_orders": "Intrinsic charges and spin populations come from the DFT code's own form of intrinsic atomic orbitals, and bond orders are Wiberg–Mayer indices in similar orbitals.", "spin_orbit_coupling": "Its shift is that of self-consistent two-component PBE0, in a triple-zeta basis with spin–orbit core potentials on heavy atoms. A light degenerate radical has its first-order lowering instead, and a free F, Cl or Br atom has its hydride's shift plus that lowering (an atom's from the DFT code's built-in PBE atom)."}, "check_against_measurements": "This reaction counts as unchecked, as the check had too few cases like it. On 30 measured exchange enthalpies (nearly all the mean, per ligand, of replacing all of a centre's halides, methyls or hydrides with HF or water), ωB97M-V is off by a mean of 5 kJ/mol (11%), and passes the marks that were set beforehand.", "check_of_the_search": "Of 139 random reactions that were searched again, with 2.5 times the effort and other random starts, 0 of 263 species and 2 of 32 saddles came out over 4 kJ/mol lower. The largest fall in a barrier was 41 kJ/mol (13%). The reaction enthalpies moved by a mean of 0.1 kJ/mol (0.04%). That leaves out 1 whose repeat hadn't ended.", "products_less_reactants": {"enthalpy_at_298_K_kJ_per_mol": {"ωB97M-V": -201.7, "PBE0-D3(BJ)": -192.8, "r²SCAN-D4": -199.6, "ωB97M(2)": -205.6, "CCSD(T)": -201.4}, "agreement": "The 5 values agree on its sign. They span 13 kJ/mol, or 6% of ωB97M-V's.", "its_parts_kJ_per_mol": {"ωB97M-V electronic energy": -206.2, "spin–orbit shift": 0.0, "PBE0-D3(BJ) zero-point energy": 6.3, "heating to 298 K": -1.9}, "PBE0-D3(BJ)_entropy_at_298_K_J_per_mol_K": -1, "ωB97M-V_Gibbs_energy_at_1_bar_kJ_per_mol": {"298 K": -202, "500 K": -202, "700 K": -202}, "D3(BJ)_dispersion's_part_of_PBE0's_value_kJ_per_mol": 2.2}, "barrier": {"path": "One step, in the reactant's spin, in which one molecule of the co-reactant binds to the centre, and passes a hydrogen to the leaving ligand's donor atom. No other mechanism was searched, and one may be faster. Any complex of the two reactants isn't calculated here. Where a Lewis acid meets a base such as NH3 or H2O, the barrier from their complex can be higher by 100 kJ/mol or more.", "search": "It's the lowest found in 16 tries with the learned potential OrbMol-v2, refined in PBE0-D3(BJ). Only the potential's own saddle, which lies close by, was followed downhill to both sides.", "check_against_measurements": "This kind of step is unchecked, as the check had no such case. A check on 9 measured activation energies (of β-hydride elimination from alkyls of B, Al and Ga, and of the decay of SiH4, Si2H6 and GeH4) missed its marks, as only 5 gave a saddle in PBE0. With ωB97M-V added for such saddles, 9 of the same cases give one, and ωB97M-V is off by a mean of 10 kJ/mol (6.3%), and most on Si2H6, whose saddle lies under its products. Its changes between like molecules are 83% off, and too few are clear for a verdict.", "notes": ["The saddle lies below the separate reactants, which first bind to each other."], "from_the_separate_reactants_to_the_saddle_without_tunnelling": {"enthalpy_at_298_K_kJ_per_mol": {"ωB97M-V": -95.8, "PBE0-D3(BJ)": -98.4, "r²SCAN-D4": -103.4, "ωB97M(2)": -96.1, "CCSD(T)": -96.0}, "agreement": "The 5 values agree on its sign. They span 8 kJ/mol, or 8% of ωB97M-V's.", "its_parts_kJ_per_mol": {"ωB97M-V electronic energy": -93.6, "spin–orbit shift": 0.0, "PBE0-D3(BJ) zero-point energy": 3.1, "heating to 298 K": -5.4}, "PBE0-D3(BJ)_entropy_at_298_K_J_per_mol_K": -140, "ωB97M-V_Gibbs_energy_at_1_bar_kJ_per_mol": {"298 K": -54, "500 K": -25, "700 K": 3}, "D3(BJ)_dispersion's_part_of_PBE0's_value_kJ_per_mol": -5.9}, "saddle_in_PBE0-D3(BJ)": {"imaginary_wavenumber_cm⁻¹": 298, "breaking": [{"bond": "O–H", "length_Å": 1.078, "order": 0.55}, {"bond": "Y–C", "length_Å": 2.443, "order": 0.51}], "forming": [{"bond": "C–H", "length_Å": 1.685, "order": 0.25}, {"bond": "Y–O", "length_Å": 2.275, "order": 0.41}], "moving_hydrogen's_intrinsic_charge_e": 0.35, "centre's_intrinsic_charge_e": 1.44, "atoms_Å": "Y 0.000 0.000 0.000; C 1.659 -1.652 -0.210; H 2.317 -1.511 -1.077; H 2.311 -1.690 0.673; H 1.237 -2.662 -0.312; C -0.451 0.634 2.217; H -0.004 1.606 2.471; H -0.045 -0.085 2.942; H -1.522 0.731 2.441; C 0.281 1.889 -1.523; H 1.318 1.646 -1.807; H -0.136 2.409 -2.392; H 0.340 2.658 -0.737; O -1.706 0.049 -1.505; H -1.037 0.862 -1.736; H -1.959 -0.400 -2.312"}}, "rates": {"method": "Transition-state theory for this one path, with no tunnelling or recrossing, for a free precursor molecule in 100 Pa of the co-reactant. It's capped where the step or its reverse would outrun the collisions of hard spheres 5 Å across. Where the two bind by over about 90 kJ/mol, most of the precursor can be held as their complex, and reacts more slowly than this. It's the forward rate alone, in the high-pressure limit, so a small molecule at a reactor's pressure can be far slower, and a surface far faster. The rates aren't checked against measurements, and an error of 10 kJ/mol changes one 8-fold at 300 °C. The methods share their entropies, whose error can be tenfold too, and isn't in the spread.", "200 °C": "In every method it's at the cap that the reactants' meeting sets, 10^7.0 per s, so the energies don't limit it.", "300 °C": "In every method it's at the cap that the reactants' meeting sets, 10^6.9 per s, so the energies don't limit it.", "400 °C": "In every method it's at the cap that the reactants' meeting sets, 10^6.9 per s, so the energies don't limit it."}, "species": [{"species": "YMe3", "name": "trimethylyttrium", "formula": "C3H9Y", "spin": "singlet", "starts_relaxed": {"by the learned potential": 16, "by DFT, until clearly higher": 1}, "in_PBE0-D3(BJ)": {"bonds_to_the_centre": [{"ligand": "Me", "count": 3, "distances_Å": {"Y–C": 2.338}, "bond_order": 0.81, "relaxed_force_constant_N_per_m": 141, "ligand's_intrinsic_charge_e": -0.48}], "angles_degrees": {"C–Y–C": [112]}, "centre's_charge_e": {"intrinsic": 1.43, "Bader": 2.0}, "dipole_moment_D": 3.74, "highest_filled_level_eV": -6.37, "orbital_gap_eV": 4.61, "zero_point_energy_kJ_per_mol": 259.4, "entropy_at_298_K_J_per_mol_K": 398, "strongest_harmonic_infrared_bands_[cm⁻¹,km/mol]": [[410, 77], [487, 201], [1140, 50], [3059, 87], [3076, 59]], "atoms_Å": "Y 0.000 0.000 0.000; C 1.477 -1.759 -0.440; H 2.182 -1.508 -1.243; H 2.077 -2.013 0.443; H 0.980 -2.689 -0.750; C -0.001 0.613 2.257; H 0.247 1.673 2.391; H 0.734 0.038 2.835; H -0.970 0.460 2.756; C 0.351 1.830 -1.413; H 1.197 1.662 -2.092; H -0.510 2.073 -2.051; H 0.577 2.741 -0.845"}}, {"species": "H2O", "name": "water", "formula": "H2O", "smiles": "O", "spin": "singlet"}, {"species": "YMe2(OH)", "name": "hydroxodimethylyttrium", "formula": "C2H7OY", "spin": "singlet", "starts_relaxed": {"by the learned potential": 24, "by DFT, until clearly higher": 1}, "in_PBE0-D3(BJ)": {"bonds_to_the_centre": [{"ligand": "Me", "count": 2, "distances_Å": {"Y–C": 2.358}, "bond_order": 0.76, "relaxed_force_constant_N_per_m": 134, "ligand's_intrinsic_charge_e": -0.51}, {"ligand": "OH", "count": 1, "distances_Å": {"Y–O": 2.0}, "bond_order": 1.02, "relaxed_force_constant_N_per_m": 308, "ligand's_intrinsic_charge_e": -0.43}], "angles_degrees": {"C–Y–C": [112], "C–Y–O": [116]}, "centre's_charge_e": {"intrinsic": 1.46, "Bader": 2.11}, "dipole_moment_D": 3.14, "highest_filled_level_eV": -6.19, "orbital_gap_eV": 4.55, "zero_point_energy_kJ_per_mol": 204.9, "entropy_at_298_K_J_per_mol_K": 400, "strongest_harmonic_infrared_bands_[cm⁻¹,km/mol]": [[233, 134], [395, 186], [460, 155], [634, 206], [4008, 139]], "atoms_Å": "Y 0.000 0.000 0.000; C 0.038 -0.441 -2.316; H -0.363 -1.436 -2.554; H 1.023 -0.373 -2.795; H -0.604 0.275 -2.849; C -2.076 -0.571 0.962; H -2.864 0.088 0.571; H -2.389 -1.592 0.703; H -2.132 -0.490 2.054; O 0.797 1.739 0.582; H 1.071 2.625 0.793"}}, {"species": "CH4", "name": "methane", "formula": "CH4", "smiles": "C", "spin": "singlet"}], "run_times": ["search over shapes, conformers and spins, with the learned potential OrbMol-v2, 4 runs (3 to 13 atoms): 13 to 56 s each on 4 vCPUs (AMD EPYC).", "PBE0-D3(BJ) relaxations and vibrations, in the DFT code, 4 runs (3 to 13 atoms): 7 to 414 s each on 4 vCPUs (AMD EPYC).", "single points in four functionals, with PBE0's charges and bond orders, in the DFT code, 4 runs (3 to 13 atoms): 13 to 155 s each on 4 vCPUs (AMD EPYC).", "PBE0 single points without and with spin–orbit coupling, in the DFT code, 5 runs (3 to 16 atoms): 3 to 14 s each on 4 vCPUs (AMD EPYC).", "CCSD(T) in a triple-zeta basis, and MP2 in a quadruple-zeta one, in the DFT code, 3 runs (11 to 16 atoms): 42 to 154 s each on 16 vCPUs (AMD EPYC, Intel Xeon).", "CCSD(T) in a triple-zeta basis, and MP2 in a quadruple-zeta one, in the DFT code, 2 runs (3 to 5 atoms): 3 to 5 s each on 4 vCPUs (AMD EPYC).", "search for the saddle point, with the learned potential OrbMol-v2 (16 atoms): 237 s on 4 vCPUs (AMD EPYC).", "PBE0-D3(BJ) saddle search and vibrations, in the DFT code (16 atoms): 121 s on 8 vCPUs (AMD EPYC).", "single points in four functionals, with PBE0's charges and bond orders, in the DFT code (16 atoms): 92 s on 8 vCPUs (AMD EPYC)."]}